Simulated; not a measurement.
{"formula": "Nb2RuSi2", "space_group": "P4/mbm", "property": "orbital make-up of the electronic states", "method": {"name": "r²SCAN, with Löwdin's projections of the states", "program": "our DFT code", "known_error": "In our tests on 61 crystals, our DFT code and VASP agreed within 0.05 eV on a centre and 1 point on a share nine times in ten, but another choice of orbitals often changes a share by 10 to 60% of itself, and typically moves a centre by 0.1 eV, or by 0.3 for an early metal's d and 0.7 for a metal's p."}, "notes": ["Our DFT code projects the states on free atoms' orbitals, made orthogonal by Löwdin's method, and our own script averages over energy, so counts and shares are approximate.", "A shell's centre is the mean energy of the middle 80% of its filled states, over all its element's atoms, and its marks are the means around their 10% and 90% points. Its count includes its share of the bonds, so a formally empty shell has one too.", "Energies are from the Fermi level, and states are counted down to −12 eV, or −17 for Nb 4d and Si 3p. A shell may have gaps between its marks, so its centre is a mean and needn't be a level. Weight in a distant band can pull a mark far out, and the centre too.", "Densities of states are of both spins, and are converged to about 5%, except beside narrow peaks and in dips. Those at the Fermi level are averaged over about 0.1 eV, so beside a steep edge they take in its tail.", "The rest of the states lies in shells that aren't named, such as most elements' outer s, or in no orbital, as between the atoms. Most metals' empty p shells aren't projected on, so their neighbours' counts and shares take in part of that weight."], "structure": {"cell": {"a": 6.09, "c": 4.079}, "sites": [["Nb", "4g", 0.1598, 0.6598, 0], ["Ru", "2b", 0, 0, 0.5], ["Si", "4h", 0.3611, 0.8611, 0.5]], "relaxed_in": "r²SCAN", "starting_structure": "a calculated one from the Alexandria database"}, "values": {"filled_shells": {"Nb 4d": {"electrons_per_atom": 4.3, "centre_eV": -2.72, "lower_mark_eV": -6.4, "upper_mark_eV": -0.6}, "Ru 4d": {"electrons_per_atom": 7.4, "centre_eV": -2.96, "lower_mark_eV": -5.6, "upper_mark_eV": -1.1}, "Si 3p": {"electrons_per_atom": 2.7, "centre_eV": -4.21, "lower_mark_eV": -7.5, "upper_mark_eV": -1.8}}, "states_at_the_fermi_level_per_eV_per_atom": 0.18, "mean_states_per_eV_per_atom_in_ranges_from_the_fermi_level": {"−1.5 to 0 eV": 0.55, "−0.3 to 0 eV": 0.21, "0 to 0.3 eV": 0.4, "0 to 1.5 eV": 0.63}, "shares_at_the_fermi_level_percent": {"Nb 4d": 78, "Ru 4d": 13, "Si 3p": 4, "the rest": 5}, "states_at_the_fermi_level_per_eV_per_atom_of_its_element": {"Nb 4d": 0.35, "Ru 4d": 0.12, "Si 3p": 0.019}}, "ground_state": {"method": "r²SCAN", "program": "our DFT code", "energy_above_hull_meV_per_atom": 56, "magnetic_order": "none"}, "notes_on_the_results": {"notes": ["Within 1.5 eV of the Fermi level the density of states, per eV and atom and averaged over about 0.1 eV, is highest (1.06) at +0.45 eV. It stays above half of that from +0.23 to +0.62 eV. Within 1.5 eV of the Fermi level it is lowest (0.16) at −0.05 eV."]}, "run_times": {"this_property": ["Our DFT code, r²SCAN single point with density of states (10 atoms, 324 k-points, 1,936-point k-mesh for the density of states): 13 s on 16 vCPUs (AMD EPYC)."]}}